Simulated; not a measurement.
{"material": "amorphous SiO₂/largely crystalline HfO₂ with an oxide layer of 75% Ac and 25% Ga", "family": "dipole layers between amorphous silica and largely crystalline hafnia", "design": {"dopant": "Ac", "codopant": "Ga", "share": 25}, "added_cations_1e14_per_cm2": {"Ac": 5.44, "Ga": 1.81}, "method": "Learned potentials made this structure. NEP89 quenched the two films, and PET-MAD relaxed them, and then, with every mass set to 25 u, melted the middle of the stack at 5000 K, held it at 3200 K for 4.5 ps, cooled it to 1400 K in 9 ps and then to 100 K, and relaxed it. r²SCAN at 500 eV (PAW, Γ point, dipole correction) then relaxed it for up to 12 steps, towards 0.12 eV/Å. Atoms tagged 0 stayed where the potentials put them, and those tagged 2 moved as one body. The undoped stacks' and crystalline oxides' values were calculated beforehand in the DFT code, with the same PAW files. A threshold shift is the vacuum step of a blank, which is the same stack with a layer of HfO₂, less this stack's.", "check_against_measurements": "This method missed its check: for six elements, differences between mean shifts were 0.32 V off, where 0.25 was allowed and predicting no change gives 0.44. That supports a large change's direction, and not its size. The other quantities are unchecked. No measured shift was compared for Ac. No measured shift was compared for Ga.", "limits": "There is no silicon channel, gate metal or fixed charge, and the layer was put at the interface by hand. The potentials have no explicit long-range electrostatics. PET-MAD's energies favour large dipoles more than r²SCAN's do, so it probably exaggerates differences between layers. The slab's free faces can set its gap. The melt's height is fixed by an assumed volume for each oxide, which the added thickness mostly repeats.", "note": "This is one small glass. Its step scatters from glass to glass by 0.6 to 1.2 V, depending on the layer, so only the mean of many is a prediction. A state's shares are as the DFT code divides it among the atoms, and another division would give other shares.", "zero_of_the_shifts": "The blank only adds HfO₂ to HfO₂, which should shift nothing, yet its vacuum step lies 0.26 ± 0.05 V from that of the stack with no layer, for an unknown cause. So the zero of these shifts is unsure by about that much, and those from the blank were mostly more negative than the measured ones.", "threshold_shift_of_all_cells_V": {"mean": -0.491, "standard_error": 0.072, "cells": 126, "mean_from_the_stack_with_no_layer": -0.238}, "r2SCAN": {"vacuum_step_hafnia_less_silica_eV": -0.98, "slab_gap_eV": 3.491, "highest_filled_state_shares": {"O": 0.95, "Si": 0.0, "Hf": 0.03, "Ga": 0.0, "Ac": 0.02}, "lowest_empty_state_shares": {"O": 0.45, "Si": 0.01, "Hf": 0.48, "Ga": 0.03, "Ac": 0.03}, "threshold_shift_V": -0.926, "largest_force_left_eV_per_angstrom": 0.072, "dopants": {"Ac": {"effective_coordination_number": 5.23, "oxygen_bond_angstrom": 2.511, "share_of_its_oxygens_on_Si": 0.36, "share_of_its_oxygens_on_Hf": 0.68}, "Ga": {"effective_coordination_number": 4.22, "oxygen_bond_angstrom": 1.87, "share_of_its_oxygens_on_Si": 0.22, "share_of_its_oxygens_on_Hf": 0.67}}, "Si_O_Si_bridges": 41, "oxygens_on_one_Si": 14, "O_O_bonds": 0}, "structure_from_the_learned_potentials": {"cell_angstrom": [10.5, 10.5, 30.0], "elements": "O O O O O Si O Si O O O O Si O Si O Si O Si O O O O Si O Si Si Si O Si O O O Si O Si Si O Si Si O O Si O O Si O Si O O O O O O O Si Si O O O O Si O O O O O O Si O O Si O Hf O O O O Hf Hf O O Hf O O Hf O O Hf O Hf O O O O O Hf O Hf O O O O O O O Hf O O O Hf Hf Hf O O Hf O Hf Hf O O O Hf Hf Hf O O O O O O Hf Hf Hf O O Hf O O O O O O Hf Ga O O O O O Ac Ac O O O Ac Ga O O Ac O Ac Ac O", "tags": "00010111010101100110000000010110111000000010110111001100010111111011110112222121121122112121222212112222122121122112121222111122211211121111121211111111111111111111", "positions_angstrom": [[1.98, 3.914, 8.067], [7.871, 2.614, 8.185], [5.545, 5.747, 6.689], [6.864, 7.122, 16.027], [4.013, 0.08, 6.109], [10.153, 0.924, 11.192], [3.305, 4.88, 10.63], [1.915, 5.049, 11.448], [9.98, 6.447, 5.308], [4.963, 2.649, 16.765], [4.756, 4.007, 8.457], [5.35, 1.284, 11.505], [0.583, 4.335, 8.797], [5.721, 8.522, 10.676], [4.03, 0.388, 11.846], [0.914, 9.46, 9.047], [7.845, 2.907, 6.57], [1.58, 2.128, 14.58], [2.031, 0.054, 9.624], [8.814, 4.104, 6.049], [8.344, 1.584, 5.735], [6.611, 7.559, 8.366], [1.002, 4.284, 5.654], [5.262, 9.753, 6.725], [1.362, 9.98, 6.533], [8.335, 0.04, 6.257], [10.143, 5.045, 6.148], [1.629, 2.187, 12.971], [5.351, 8.254, 6.102], [6.785, 5.581, 16.438], [0.114, 1.722, 12.536], [2.798, 0.661, 8.361], [1.393, 6.361, 12.177], [5.631, 8.437, 12.302], [9.742, 9.914, 11.584], [9.176, 7.733, 5.946], [5.084, 4.227, 6.887], [10.095, 8.07, 7.243], [2.203, 3.553, 6.479], [0.196, 9.522, 7.598], [6.27, 3.27, 6.319], [4.989, 9.603, 8.312], [6.362, 1.932, 12.678], [9.394, 0.018, 7.512], [8.293, 4.158, 10.181], [4.557, 5.22, 9.639], [2.123, 1.965, 6.174], [7.223, 4.7, 11.302], [7.088, 8.739, 12.92], [5.902, 5.21, 10.51], [6.756, 10.362, 6.596], [8.835, 9.25, 5.328], [8.836, 1.547, 10.484], [4.606, 9.686, 12.797], [10.26, 2.956, 8.97], [2.582, 0.539, 6.762], [6.294, 7.138, 6.819], [3.216, 10.114, 10.632], [7.734, 7.048, 6.138], [7.983, 4.518, 16.11], [5.206, 5.205, 16.127], [4.238, 4.093, 16.905], [4.321, 6.818, 9.151], [2.894, 1.352, 12.462], [1.024, 1.076, 10.339], [10.331, 5.324, 7.75], [6.831, 3.42, 12.213], [0.752, 5.02, 10.234], [8.755, 2.8, 9.483], [7.641, 0.998, 13.025], [3.7, 4.014, 6.071], [5.316, 8.167, 9.168], [1.911, 9.477, 14.056], [1.772, 7.388, 23.165], [5.269, 0.705, 24.692], [0.021, 1.018, 22.866], [5.268, 3.512, 24.63], [3.766, 7.469, 18.875], [8.772, 2.138, 23.16], [8.665, 9.815, 13.348], [3.307, 2.2, 19.067], [1.769, 0.705, 24.688], [3.534, 3.668, 20.365], [8.839, 4.745, 20.011], [5.273, 8.765, 24.639], [5.272, 7.389, 23.169], [10.196, 8.055, 18.763], [8.677, 2.37, 21.147], [3.522, 10.054, 24.264], [1.803, 4.824, 20.113], [0.023, 10.056, 24.262], [5.412, 4.916, 20.642], [3.521, 1.02, 22.872], [8.772, 5.953, 24.69], [5.267, 5.952, 24.692], [7.025, 8.797, 22.687], [1.988, 0.242, 15.653], [0.021, 6.272, 22.87], [8.75, 4.157, 18.006], [5.32, 7.492, 21.032], [1.77, 5.952, 24.686], [3.521, 6.272, 22.87], [1.768, 3.512, 24.625], [7.021, 6.273, 22.877], [5.443, 2.064, 13.99], [3.515, 3.542, 22.675], [0.019, 4.801, 24.255], [6.603, 0.179, 16.494], [0.021, 8.792, 22.684], [1.722, 8.884, 16.513], [1.51, 1.211, 19.133], [3.517, 4.802, 24.256], [5.27, 2.138, 23.163], [10.356, 0.215, 20.019], [2.001, 6.621, 15.045], [7.022, 10.055, 24.268], [10.194, 2.626, 19.024], [1.77, 2.137, 23.156], [6.927, 8.906, 20.557], [1.774, 8.763, 24.634], [8.77, 3.514, 24.629], [0.016, 3.543, 22.672], [0.153, 3.857, 20.61], [5.406, 6.363, 19.232], [0.021, 8.791, 20.527], [6.724, 7.877, 18.886], [7.019, 3.546, 22.677], [7.021, 1.023, 22.879], [8.773, 8.764, 24.642], [1.667, 2.405, 21.005], [10.052, 7.105, 16.167], [7.019, 4.803, 24.261], [7.004, 3.652, 20.635], [3.55, 8.699, 20.513], [8.745, 7.985, 21.069], [8.776, 0.706, 24.69], [0.562, 8.11, 14.784], [2.357, 9.971, 19.596], [7.49, 2.632, 18.85], [7.736, 10.378, 19.392], [1.725, 7.733, 21.005], [3.53, 8.796, 22.682], [0.021, 4.737, 17.446], [8.772, 7.391, 23.17], [5.425, 1.206, 15.545], [6.94, 5.369, 18.124], [4.932, 7.192, 12.994], [8.021, 5.914, 11.946], [9.745, 7.933, 13.269], [5.382, 2.403, 20.901], [1.428, 6.798, 17.901], [0.819, 4.525, 15.2], [3.931, 0.109, 15.829], [4.228, 4.64, 18.486], [9.6, 9.764, 15.114], [8.373, 8.726, 17.049], [8.876, 1.307, 19.651], [1.752, 3.775, 12.504], [5.147, 9.954, 20.395], [4.002, 7.971, 14.956], [2.755, 4.255, 16.358], [9.778, 7.172, 11.173], [5.484, 1.004, 18.589], [1.172, 1.111, 17.245]]}, "structure_after_r2SCAN": {"cell_angstrom": [10.5, 10.5, 30.0], "elements": "O O O O O Si O Si O O O O Si O Si O Si O Si O O O O Si O Si Si Si O Si O O O Si O Si Si O Si Si O O Si O O Si O Si O O O O O O O Si Si O O O O Si O O O O O O Si O O Si O Hf O O O O Hf Hf O O Hf O O Hf O O Hf O Hf O O O O O Hf O Hf O O O O O O O Hf O O O Hf Hf Hf O O Hf O Hf Hf O O O Hf Hf Hf O O O O O O Hf Hf Hf O O Hf O O O O O O Hf Ga O O O O O Ac Ac O O O Ac Ga O O Ac O Ac Ac O", "tags": "00010111010101100110000000010110111000000010110111001100010111111011110112222121121122112121222212112222122121122112121222111122211211121111121211111111111111111111", "positions_angstrom": [[1.98, 3.914, 8.067], [7.871, 2.614, 8.185], [5.545, 5.747, 6.689], [6.287, 7.77, 16.221], [4.013, 0.08, 6.109], [10.101, 0.99, 11.248], [3.337, 4.876, 10.629], [1.943, 5.096, 11.434], [9.98, 6.447, 5.308], [4.554, 3.246, 16.966], [4.756, 4.007, 8.457], [5.151, 1.485, 11.648], [0.583, 4.335, 8.797], [5.529, 8.525, 10.703], [3.879, 0.525, 11.952], [0.914, 9.46, 9.047], [7.845, 2.907, 6.57], [1.386, 2.422, 14.694], [1.984, 0.111, 9.635], [8.814, 4.104, 6.049], [8.344, 1.584, 5.735], [6.611, 7.559, 8.366], [1.002, 4.284, 5.654], [5.262, 9.753, 6.725], [1.362, 9.98, 6.533], [8.335, 0.04, 6.257], [10.143, 5.045, 6.148], [1.502, 2.343, 13.088], [5.351, 8.254, 6.102], [6.255, 6.236, 16.684], [0.029, 1.845, 12.561], [2.798, 0.661, 8.361], [1.516, 6.446, 12.149], [5.435, 8.489, 12.342], [9.66, 10.0, 11.672], [9.176, 7.733, 5.946], [5.084, 4.227, 6.887], [10.095, 8.07, 7.243], [2.203, 3.553, 6.479], [0.196, 9.522, 7.598], [6.27, 3.27, 6.319], [4.989, 9.603, 8.312], [6.194, 2.124, 12.792], [9.394, 0.018, 7.512], [8.269, 4.176, 10.183], [4.571, 5.234, 9.631], [2.123, 1.965, 6.174], [7.231, 4.776, 11.308], [6.915, 8.79, 12.889], [5.935, 5.307, 10.47], [6.756, 10.362, 6.596], [8.835, 9.25, 5.328], [8.794, 1.583, 10.499], [4.46, 9.789, 12.848], [10.26, 2.956, 8.97], [2.582, 0.539, 6.762], [6.294, 7.138, 6.819], [3.136, 10.246, 10.697], [7.734, 7.048, 6.138], [7.403, 5.131, 16.362], [4.666, 5.832, 16.406], [3.79, 4.657, 17.215], [4.299, 6.809, 9.088], [2.728, 1.41, 12.641], [0.942, 1.099, 10.338], [10.331, 5.324, 7.75], [6.752, 3.546, 12.241], [0.782, 5.05, 10.218], [8.744, 2.827, 9.493], [7.425, 1.114, 13.066], [3.7, 4.014, 6.071], [5.29, 8.158, 9.167], [1.626, 9.855, 14.374], [1.292, 8.146, 23.496], [4.789, 1.463, 25.023], [-0.459, 1.776, 23.197], [4.788, 4.27, 24.961], [3.27, 8.097, 19.23], [8.292, 2.896, 23.49], [8.428, 9.925, 13.354], [2.827, 2.862, 19.38], [1.289, 1.463, 25.018], [3.054, 4.329, 20.658], [8.374, 5.428, 20.248], [4.793, 9.523, 24.969], [4.793, 8.147, 23.5], [9.748, 8.704, 19.108], [8.24, 3.102, 21.471], [3.042, 10.812, 24.595], [1.304, 5.484, 20.37], [-0.457, 10.814, 24.593], [4.979, 5.632, 20.952], [3.041, 1.778, 23.203], [8.292, 6.711, 25.02], [4.787, 6.71, 25.023], [6.546, 9.555, 23.018], [1.779, 0.649, 15.949], [-0.459, 7.03, 23.201], [8.23, 4.823, 18.234], [4.848, 8.181, 21.367], [1.29, 6.71, 25.016], [3.041, 7.03, 23.2], [1.288, 4.27, 24.956], [6.541, 7.031, 23.208], [5.333, 2.358, 14.133], [3.035, 4.3, 23.006], [-0.461, 5.559, 24.585], [6.351, 0.927, 16.899], [-0.459, 9.55, 23.015], [1.361, 9.364, 16.83], [1.036, 1.872, 19.385], [3.038, 5.56, 24.587], [4.79, 2.896, 23.494], [9.881, 0.906, 20.326], [1.502, 7.006, 15.269], [6.543, 10.813, 24.599], [9.744, 3.261, 19.302], [1.29, 2.895, 23.487], [6.449, 9.591, 20.88], [1.295, 9.521, 24.964], [8.29, 4.272, 24.959], [-0.464, 4.301, 23.002], [-0.336, 4.505, 20.901], [4.938, 7.064, 19.541], [-0.432, 9.476, 20.825], [6.243, 8.576, 19.199], [6.54, 4.304, 23.008], [6.542, 1.781, 23.209], [8.293, 9.522, 24.972], [1.199, 3.108, 21.331], [9.573, 7.74, 16.57], [6.54, 5.561, 24.592], [6.531, 4.358, 20.947], [3.059, 9.373, 20.823], [8.274, 8.695, 21.414], [8.296, 1.464, 25.02], [0.16, 8.577, 15.152], [1.848, 10.648, 19.947], [7.018, 3.318, 19.173], [7.247, 11.094, 19.806], [1.254, 8.425, 21.37], [3.05, 9.554, 23.013], [-0.497, 5.234, 17.578], [8.293, 8.149, 23.501], [5.166, 1.762, 15.8], [6.46, 6.111, 18.364], [4.69, 7.304, 13.082], [8.077, 5.951, 11.959], [9.63, 8.121, 13.476], [4.901, 3.127, 21.229], [0.944, 7.303, 18.198], [0.468, 4.832, 15.387], [3.717, 0.592, 16.092], [3.82, 5.234, 18.789], [9.129, 10.113, 15.186], [7.9, 9.372, 17.318], [8.408, 2.004, 19.98], [1.706, 3.861, 12.493], [4.658, 10.625, 20.719], [3.638, 8.222, 14.977], [2.28, 4.731, 16.739], [9.892, 7.312, 11.352], [5.029, 1.658, 18.892], [0.9, 1.642, 17.478]]}, "run_times": ["melt and quench of 2 cells with the learned potential PET-MAD, 64 runs (164 atoms): 3,773 to 7,438 s each on 4 vCPUs (AMD EPYC).", "r²SCAN relaxation, 128 runs (164 atoms): 340 to 8,489 s each on 16 vCPUs (AMD EPYC, Intel Xeon).", "HSE06 single point, 4 runs (164 atoms): 819 to 1,460 s each on 16 vCPUs (AMD EPYC)."]}